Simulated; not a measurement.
{"formula": "Cs3ErY2Te6", "space_group": "C2/m", "property": "relaxed structure and formation energy", "method": {"name": "r²SCAN+rVV10", "program": "our DFT code"}, "notes": ["A learned potential took the relaxation's first steps, and DFT finished it. No distortion of lower symmetry was looked for, except any that an order of spins or orbitals brings, so the crystal may be unstable against one.", "The values with spin–orbit coupling rest on a further run, with no atom moved. All the others leave it out. In our tests on six compounds, our DFT code and VASP differed by 0.01 eV per atom on average in the coupling's effect on the formation energy.", "The hull is built from a list of measured and predicted phases of these elements, in the same method. Most of those were relaxed by a learned potential and then loosely by DFT, which in a few left the potential's cell as it was.", "A label such as Cs1 counts that element's sites, in the structure's order.", "The formation energy is relative to bcc Cs, hcp Er (taken without spin, though weak 5d moments would lower that metal by about 20 meV per atom in r²SCAN with 4f frozen), hcp Y (ferromagnetic in r²SCAN+rVV10, unlike the real metal; the moments lower that metal by about 40 meV per Y atom) and trigonal Te.", "Our list of phases has no other structure of this formula, so none was compared.", "Er is calculated as trivalent, with its 4f electrons held in the core, so their moment and levels are left out. Its PAW file is pslibrary's, regenerated with an added f projector that was set by agreement with VASP.", "Holding 4f in the core leaves false steps in formation energy from one lanthanide to the next. The energy above the hull mostly cancels these steps. A frozen 4f shell overstates the lanthanides' contraction. In our r²SCAN tests against measured cells, insulators' volumes were typically 2% too large with Pr or Nd and 1 to 2% too small with Dy to Tm, against 0.5% too large with Y, La or Lu.", "The gap in r²SCAN+rVV10 is typically 20 to 30% too narrow, by our tests.", "With spin–orbit coupling a gap in r²SCAN+rVV10 is usually too narrow, so it needn't be nearer the real one than the gap without.", "Its values with spin–orbit coupling are our DFT code's without it, plus the changes that VASP finds in r²SCAN, since our DFT code can't add it with our PAW files that hold 4f electrons in the core."], "structure": {"cell": {"a": 7.774, "b": 13.466, "c": 9.224, "beta": 106.32}, "sites": [["Cs", "2a", 0, 0, 0], ["Cs", "4g", 0, 0.3323, 0], ["Er", "2d", 0, 0.5, 0.5], ["Y", "4h", 0, 0.1666, 0.5], ["Te", "4i", 0.2331, 0, 0.6913], ["Te", "8j", 0.2289, 0.3347, 0.6908]], "relaxed_in": "r²SCAN+rVV10", "before_relaxation": {"source": "a calculated one from the Alexandria database", "space_group": "C2/m", "cell": {"a": 7.874, "b": 13.639, "c": 9.292, "beta": 106.41}, "sites": [["Cs", "2a", 0, 0, 0], ["Cs", "4g", 0, 0.3324, 0], ["Er", "2d", 0, 0.5, 0.5], ["Y", "4h", 0, 0.1665, 0.5], ["Te", "4i", 0.2322, 0, 0.6897], ["Te", "8j", 0.2286, 0.3344, 0.6892]]}}, "values": {"formation_energy_eV_per_atom": -1.661, "energy_above_hull_meV_per_atom": 1, "band_gap_eV": 1.55, "gap_is_direct": false, "least_direct_gap_eV": 2.15, "density_g_per_cm3": 5.41, "volume_Å3_per_atom": 38.61, "magnetic_order_without_4f_moments": "none", "formation_energy_with_spin_orbit_eV_per_atom": -1.649, "band_gap_with_spin_orbit_eV": 1.26, "least_direct_gap_with_spin_orbit_eV": 2.02, "dimensions_of_bonding": 3, "is_polar": false, "nearest_neighbours_Å": {"Er–Te": 3.08, "Y–Te": 3.1, "Cs–Te": 3.76}, "neighbours": {"Cs1": "6 Te (4 at 3.76 and 2 at 3.78 Å)", "Cs2": "6 Te (2 at 3.76, 2 at 3.77 and 2 at 3.78 Å)", "Er": "6 Te at 3.08 Å [ErTe₆ octahedron]", "Y": "6 Te at 3.10 Å [YTe₆ octahedron, angles 86 to 93°]", "Te1": "1 Er at 3.08 Å, 2 Y at 3.10 Å and 3 Cs (2 at 3.77 and 1 at 3.78 Å)", "Te2": "1 Er at 3.08 Å, 2 Y at 3.10 Å and 3 Cs (2 at 3.76 and 1 at 3.78 Å)"}, "lowest_mixture_of_other_formulas": [{"formula": "CsYTe2", "space_group": "P6_3/mmc", "share_of_atoms": 0.667, "formation_energy_eV_per_atom": -1.673, "structure_is_by_analogy": true}, {"formula": "CsErTe2", "space_group": "R-3m", "share_of_atoms": 0.333, "formation_energy_eV_per_atom": -1.641, "structure_is_by_analogy": true}], "energy_above_that_mixture_meV_per_atom": 1}, "notes_on_the_results": {"notes": ["Through its 6 Te, Er shares edges with 6 Y. Through its 6 Te, Y shares edges with 3 Er and 3 Y. That count leaves out Cs.", "No moments survive from a start with parallel spins.", "The band gap is indirect, from Γ to the zone-boundary point k = (0, 1, 0). The least direct gap lies at a point near k = (0.51, 0.28, −0.46). Here k is in the reciprocal axes of the conventional cell.", "In VASP's r²SCAN, the gap with spin–orbit coupling is 1.30 eV, against 1.59 eV without it. Its band edges weren't searched for again with spin–orbit coupling, so its gap with that may be too wide."], "on_the_method": {"known_error": "On compounds with a large volume per atom in our tests, it missed measured formation enthalpies by 0.06 eV per atom and volumes by 1.7% on average. Its competing phases and elements may have used any of our builds. Put on one zero, their energies agreed within 0.13 meV per atom in nine of ten, but about one magnetic run in fifty ended in another state."}}, "run_times": {"relaxation_and_ground_state": ["The learned potential PET-OMat, first guess at the structure, which DFT may not use (12 atoms): 12 s on 4 vCPUs (Intel Xeon).", "Our DFT code, r²SCAN+rVV10 single point (12 atoms, 3×3×3 k-mesh, spin-polarised): 48 s on 4 vCPUs (Intel Xeon).", "Our DFT code, r²SCAN+rVV10 relaxation, 2 runs (12 atoms): 13 s (100 k-points, 2 steps) and 16 s (3×3×3 k-mesh, 6 steps) on 16 vCPUs (Intel Xeon).", "Our DFT code, r²SCAN+rVV10 single point with band energies, 3 runs (12 atoms, 3×3×3 k-mesh): from 14 s (bands at 52 k-points) to 19 s (bands at 53 k-points) on 16 vCPUs (Intel Xeon), summing to 50 s.", "Our DFT code, r²SCAN+rVV10 single point with band energies (12 atoms, 3×3×3 k-mesh, bands at 8 k-points): 30 s on 4 vCPUs (Intel Xeon)."]}}